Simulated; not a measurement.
{"formula": "BaPdS2", "space_group": "Cmcm", "property": "self-trapping of a carrier as a small polaron", "of": {"carrier": "hole"}, "method": {"name": "r²SCAN+rVV10 supercell at one k-point, searched from several distortions in PBEsol, with the carrier's self-interaction avoided by taking its energy from an orbital of the distorted, neutral cell and its forces from a run with a twentieth of it", "program": "VASP 6.6.1, with our DFT code for the permittivities", "known_error": "In 34 cases in oxides and halides, of which only three were free holes, it agreed with measurement on whether a carrier traps itself."}, "notes": ["A starting distortion around a single atom was calculated for Pd and S, and for no other element. Much of the valence-band top lies on Pd."], "caution": "The crystal's structure or ground state is in some doubt; see the notes after the results.", "values": {"trapping_energy_eV": 0.0}, "structure": {"cell": {"a": 6.782, "b": 10.663, "c": 5.6}, "sites": [["Ba", "4c", 0, 0.3496, 0.25], ["Pd", "4a", 0, 0, 0], ["S", "8g", 0.2374, 0.0965, 0.25]], "relaxed_in": "r²SCAN+rVV10", "starting_structure": "a calculated one from the Materials Project"}, "ground_state": {"method": "r²SCAN+rVV10", "program": "our DFT code", "energy_above_hull_meV_per_atom": 15, "magnetic_order": "none"}, "notes_on_the_results": {"notes": ["The supercell has 48 atoms, and its images lie 10.7 Å apart. In that cell, at one mean-value k-point, away from Γ, VASP relaxed five starting distortions with PBEsol, in which none bound the hole, and then the likeliest of them with r²SCAN+rVV10. In r²SCAN+rVV10, at that k-point, the undistorted cell's highest filled orbital is 84% on Pd and 13% on S, counting only what lies within spheres about the atoms.", "No self-trapped hole was found. From the likeliest starting structure it spread too far to count as localised in both functionals, even when the forces that it exerts on the atoms were artificially increased. So the trapping energy is given as 0. A large polaron, wider than the cell, isn't ruled out.", "The remaining notes are on the crystal's structure and ground state.", "In r²SCAN+rVV10, a gap as narrow as this crystal's is often half the real one, or less."]}, "run_times": {"this_property": ["Our DFT code, r²SCAN single point, 2 runs (8 atoms): 9 s (48 k-points) and 11 s (192 k-points) on 4 vCPUs (AMD EPYC).", "Our DFT code, r²SCAN single point with band energies, 2 runs (8 atoms, 120 k-points): 11 s (bands at 4 k-points) and 20 s (bands at 108 k-points) on 4 vCPUs (AMD EPYC).", "Our DFT code, r²SCAN DFPT permittivity and Born charges with their ground state (8 atoms, 48 k-points): 3.3 min on 4 vCPUs (AMD EPYC).", "Our DFT code, r²SCAN DFPT Γ-point phonons with their ground state (8 atoms, 48 k-points): 5.0 min on 16 vCPUs (AMD EPYC).", "pydefect, finite-size charge corrections: 2 s on 4 vCPUs (Intel Xeon)."]}}